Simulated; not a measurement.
{"fragment": "Al(CH3)2I", "formula": "AlC2H6I", "face": "Mo(321)", "about": "Part of a network of reactions for the thermal atomic layer deposition of Mo on itself. The slab was cut from the crystal at rev-vdW-DF2's lattice (a = 3.149 Å), and is 8.2 Å thick, with its lowest 45% of atoms held. It has narrow (110) terraces, between close-packed steps. In rev-vdW-DF2's tests of this slab with Cl, CO and an adatom, a finer k-mesh than the energies' moved an energy of adsorption by up to 0.02 eV (0.9%), a wider cell (where the site was the same) by 0.010 eV (0.5%), and more held layers by 0.007 eV (0.4%), where the percentages are of those energies' mean size.", "method": "Plane-wave PAW DFT. rev-vdW-DF2 made the structures and vibrations, from starts that learned potentials proposed, and r²SCAN+rVV10, optB88-vdW and RPBE are single points on those structures. optB88-vdW is close kin to rev-vdW-DF2, so their agreement shows little, and RPBE has no dispersion, so it binds large fragments too weakly. A star marks what is adsorbed. Each fragment is alone in its cell on a clean face, where a film that grows is crowded and rough. Energies are electronic, with no zero-point energy unless they say so. The slab is Mo66, with its lowest 30 atoms held, in a cell of 1.11 nm² by 27.5 Å, with a dipole correction. Its k-mesh is 2×2 shifted for structures and 3×3 for energies, which are extrapolated from a Gaussian smearing of 0.2 eV. Each energy had a search for lower electronic states. rev-vdW-DF2's also tested for a magnet, and the other methods have spin only where it found one. Free molecules and solids were relaxed in rev-vdW-DF2 too, in cells and meshes of their own, and each method has one cutoff for them and the slab. Atoms count as bonded within 1.22 times the sum of their covalent radii plus 0.1 Å, and hollows of different stacking aren't told apart. Wavenumbers are with the slab held still, so by the reduced mass the stretch of a bond to one of its atoms is too low, by up to about half where that atom is much the lighter.", "search": "The learned potential PET-MAD relaxed 56 starts, which were made by docking it at random sites. It then tried 32 changes to the lowest. Another learned potential relaxed 96 more starts. DFT relaxed 5 of the proposed structures.", "known_errors": ["Against 9 binding energies of H, O and small molecules on Ru, Rh and Ir, derived from measurements, the mean absolute error was 0.33 eV (29% of the mean size) in rev-vdW-DF2, 0.49 (43%) in r²SCAN+rVV10, 0.33 (29%) in optB88-vdW and 0.29 (25%) in RPBE. In rev-vdW-DF2, all of them were too strong. RPBE's error is mostly that of NH₃ and two alkanes, which it binds too weakly or not at all. In rev-vdW-DF2, 7 differences between them of over 0.2 eV (0.61 on average) were 25% off, and 100% had the right sign. So rev-vdW-DF2 missed our pass mark (0.2 eV and 25%, with differences under 50% off and 85% right in sign). Trends between faces are barely tested. No measured case had a halogen, a precursor or a large ligand, or was on Mo or a compound.", "In all 26 whole reactions that were checked against tabulated enthalpies (of metal halides, carbonyls and RuO₄), all four methods put the way from the gaseous precursor to the film too far uphill, by a mean 1.6 to 1.9 eV a molecule (47% to 57% of the mean size). Their spread doesn't show this error, and how it's shared among the steps is unknown.", "A random 75 early fragments were searched again, about three times as hard and from another seed. In rev-vdW-DF2 that found a state over 0.1 eV lower (3% of a mean formation energy) in 6 of them, by at most 0.8 eV. The larger ones among them had had about 50 to 65 starts on PET-MAD, where later ones have 112."], "first_starts_that_became_something_else_on_PET-MAD": {"Al(CH3)2* + I*": 18, "Al(CH3)* + CH3* + I*": 14, "Al* + 2 CH3* + I*": 1}, "adsorption_energy_eV": {"reaction": "Al(CH3)2I(g) → Al(CH3)2I*", "rev-vdW-DF2": -3.13, "r²SCAN+rVV10": -3.52, "optB88-vdW": -3.02, "RPBE": -1.72, "range": "1.80 eV, 63% of their mean size (0.50 eV without RPBE)", "signs": "agree"}, "formation_energy_eV": {"reaction": "Al(solid) + 2 CH4(g) + HI(g) → Al(CH3)2I* + 1.5 H2(g)", "rev-vdW-DF2": -2.86, "r²SCAN+rVV10": -3.19, "optB88-vdW": -2.95, "RPBE": -1.38, "range": "1.81 eV, 70% of their mean size (0.33 eV without RPBE)", "signs": "agree"}, "desorption": {"about": "Whole, by detailed balance with an ideal gas, assuming that every collision sticks with no barrier, on 15 sites a nm². It may react sooner. The adsorbate's atoms vibrate harmonically on a rigid slab, with imaginary modes and those under 50 cm⁻¹ raised to that, which understates the entropy of what is loosely bound.", "°C": [200, 300, 400], "rev-vdW-DF2_zero_point_change_on_adsorbing_eV": -0.02, "free_energy_of_adsorption_at_10_Pa_eV": {"rev-vdW-DF2": [-1.69, -1.39, -1.1], "r²SCAN+rVV10": [-2.09, -1.79, -1.49], "optB88-vdW": [-1.58, -1.28, -0.99], "RPBE": [-0.29, 0.01, 0.31]}, "log10_rate_constant_per_s": {"rev-vdW-DF2": [-14.2, -8.5, -4.5], "r²SCAN+rVV10": [-18.5, -12.0, -7.5], "optB88-vdW": [-13.1, -7.6, -3.7], "RPBE": [0.7, 3.8, 6.0], "range": [19.2, 15.8, 13.5], "range_without_RPBE": [5.4, 4.4, 3.8]}}, "in_rev-vdW-DF2": {"bonded": "Al to 5 Mo; C to 1 Mo; I to 2 Mo", "bonds_to_the_slab_Å": {"Al1–Mo(s)": [2.68, 2.75, 2.76, 3.17, 3.26], "C2–Mo(s)": [2.66], "I10–Mo(s)": [2.86, 2.87]}, "own_bonds_Å": {"Al1–C2": 2.03, "Al1–C6": 2.02, "Al1–I10": 3.02}, "bader_charge_e": -0.25, "bader_charges_e": {"Al1": 1.74, "C2": -0.72, "C6": -0.73, "I10": -0.51}, "work_function_eV": {"clean": 4.45, "with_it": 4.18}, "d_band_centre_of_the_bonded_atoms_when_clean_eV": -0.19, "largest_move_of_a_slab_atom_Å": 0.1, "wavenumbers_cm-1": "35 58 108 113 125 139 161 171 209 235 244 265 506 530 559 599 615 657 1194 1205 1295 1309 1371 1379 2584 2641 2931 2933 3004 3008", "structure_Å": "Al1 0.00 0.00 1.05; C2 -0.59 1.75 1.89; H3 -1.63 1.62 2.23; H4 -0.65 2.74 1.35; H5 0.07 1.94 2.75; C6 1.75 -0.57 1.88; H7 1.64 -1.62 2.19; H8 2.75 -0.56 1.35; H9 1.91 0.08 2.76; I10 -1.77 -1.93 2.55; Mo(s) -0.85 -0.28 -1.47; Mo(s) 0.10 2.16 -0.64; Mo(s) 2.15 0.29 -0.66; Mo(s) -0.84 -2.99 0.05; Mo(s) -2.84 -1.03 0.06"}, "doubts": ["Some of these results are doubtful; see the notes after them."], "notes_on_the_results": {"doubts": ["In DFT 4 of its 5 starts didn't stay whole, and the lowest of those became Al(CH3)2* + I*, so this minimum may be a high and short-lived one, whose energy is no guide to how strongly the face binds it."]}, "run_times": ["a search for a fragment's poses with the learned potential PET-MAD (76 atoms): 366 s on 16 vCPUs (AMD EPYC).", "relaxations with a learned potential, and not DFT (76 atoms): 26 s on one shared H100.", "rev-vdW-DF2 relaxation of a slab, 6 runs (66 to 76 atoms): 29 to 432 s each on 16 vCPUs (AMD EPYC, Intel Xeon).", "rev-vdW-DF2 single point on a slab, with a search for lower electronic states, 3 runs (66 to 76 atoms): 27 to 326 s each on 16 vCPUs (AMD EPYC).", "r²SCAN+rVV10 single point on a slab, with a search for lower electronic states, 2 runs (66 to 76 atoms): 169 to 185 s each on 16 vCPUs (AMD EPYC).", "optB88-vdW single point on a slab, with a search for lower electronic states, 2 runs (66 to 76 atoms): 40 to 51 s each on 16 vCPUs (AMD EPYC).", "RPBE single point on a slab, with a search for lower electronic states, 2 runs (66 to 76 atoms): 35 to 36 s each on 16 vCPUs (AMD EPYC).", "rev-vdW-DF2 force constants of an adsorbate by finite differences in the DFT code, 2 runs (76 atoms): 487 to 593 s each on 16 vCPUs (AMD EPYC)."]}